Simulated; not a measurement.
{"material": "amorphous Al₀.₈Si₀.₂O₀.₉₇N₀.₄₂ on Si", "family": "amorphous insulators on silicon, germanium and other cubic channels", "design": {"channel": "Si", "host": "Al", "guest": "Si", "share": 0.2, "nitrogen": 0.3}, "what": "band alignment of amorphous Al₀.₈Si₀.₂O₀.₉₇N₀.₄₂ and Si(001), as the mean of 10 stacks", "method": "A stack is periodic, with two abrupt interfaces on Si(001), and has no native oxide, interlayer or hydrogen. No fixed charge is added. The insulator has just enough extra anions to take the electrons of the faces' cut bonds. The insulator was melted and quenched between the faces by the learned potential PET-MAD, with every mass set to 25 u, under restraints that keep the channel whole, its back bonds free of anions, the anions apart and the film unpolarised. Then r²SCAN relaxed it for up to about eight steps at one k-point, with the channel's inner planes held, and lined up the two sides by the potentials at their atoms. The insulator's edges are medians over 6 cells of the glass alone, which PET-MAD quenched and r²SCAN relaxed. They are from PBE0 with 1/ε∞ of exact exchange, in one snapshot of PET-MAD's zero-point and 300 K vibrations. The channel's edges are HSE06's at r²SCAN's lattice, with the valence edge raised as spin–orbit coupling raises r²SCAN's. The code is our DFT code, but for the channel's lattice and spin–orbit shift and the glass's ε∞, which are VASP's. VASP is version 6.6.1, in our patched build r9 for the channel, and our patched build r10 for the permittivity. Stacks and cells of the glass are tested by their structures, with limits of our own, and those that fail are left out of the means. A stack fails if no chain of bonds leads through its insulator, if it holds a molecule of N₂, or if it partly crystallised. A cell of the glass fails for either of the last two reasons, and also counts as partly crystallised if neighbouring cations' bond-order vectors q₆ overlap by over 0.5 on average. One with a bond between two anions is also run in r²SCAN on 2×2×2 k-points, and fails unless it has a gap of at least 0.5 eV there. Any that fail several tests are counted under only one. The method's own check against measurements was made without these tests. PET-MAD gives forces in two ways, as the gradient of its energy and by a quicker direct prediction, which needn't agree with it. The glass alone was quenched with the gradient. The stacks, and the glasses in the method's own check against measurements, were quenched with the direct forces. On average, the middles of the stacks' films are 93% as dense as the glass. In 3 of the 10 stacks that count, the potential bends inside the channel as if that had lost electrons to the film. The optical permittivity is from r²SCAN in VASP.", "check_against_measurements": {"summary": "This method failed its check, against internal photoemission from one group on 12 channels and photoemission from seven groups on silicon. Between channels, a change in the insulator's conduction edge over the channel's valence edge was 0.68 eV off (root mean square), where 0.5 was allowed and predicting no change gives 0.70. A change of insulator was 0.69 eV off for electrons, against 0.64, and 0.87 for holes, against 0.92. Without silica, both were about twice as far off as predicting no change. Against internal photoemission, the conduction edges of insulators other than silica lay 0.5 eV too low on silicon, on average, and 0.5 eV too high on germanium. Barriers for holes were 0.7 eV too high on average, and Al₂O₃'s and HfO₂'s on silicon 0.9 to 2.3 eV too high. Nine of the alloy channels weren't compared, SiGe among them. The channel's gap, which the barrier for electrons subtracts, is unchecked, as are the density, the permittivity and the bonds.", "properties": {}}, "caveats": ["The potential feels no long-range field, and it sets where the ions near the interface end up, and so the interface's dipole. Melting eight pairs again in r²SCAN moved their mean barriers by up to 0.7 eV, and the standard errors leave that out.", "A stack has a gap if r²SCAN gives it over 0.3 eV at its one k-point. The others are averaged in, and the mean is unsound if they are the majority.", "By our own rule, a cell is partly crystallised if its cations' strongest Bragg peak is over half a perfect crystal's. Glassy ones have 0.15 to 0.4 of it, and some lie between.", "The hybrid's gaps of these glasses can miss those of real films by about 2 eV either way. Silica's is 9.9 eV against a measured 8.9 (Afanas'ev and Stesmans, 2000)."], "why_null": "On silicon, melts by this potential put the conduction edges of Al₂O₃, AlN and ZrO₂ 0.9 to 1.7 eV below those from internal photoemission, so such melts' barriers are left null where the cations are mostly Al or mostly Zr.", "against_photoemission": "This very pair wasn't compared. In the check's Al₂O₃ on Si, the insulator's conduction edge over the channel's valence edge is 1.37 eV below the median of 4 series of measurements (whose values span 0.6 eV), and the barrier for holes is 1.87 eV above the median of 6 series of measurements (whose values span 1.0 eV). Nitrogen moves the valence edge, and this design may miss by another amount.", "percent_of_stacks_with_a_gap": 70.0, "channel_gap_ev": 1.117, "values": {"electron_barrier_ev": null, "hole_barrier_ev": null, "insulator_gap_ev": 5.738, "density_g_cm3": 2.935, "optical_permittivity": 3.067}, "standard_errors_of_sampling": {"electron_barrier_ev": null, "hole_barrier_ev": null, "insulator_gap_ev": 0.104, "density_g_cm3": 0.047, "optical_permittivity": 0.038}, "standard_deviation_between_stacks_ev": 0.768, "with_the_glass_edges_from": {"r2scan": {"electron_barrier_ev": null, "hole_barrier_ev": null}, "hse06": {"electron_barrier_ev": null, "hole_barrier_ev": null}, "dielectric_dependent_pbe0_at_rest": {"electron_barrier_ev": null, "hole_barrier_ev": null}}, "tests_of_the_structures": {"stacks": {"calculated": 10, "passed": 10}, "cells_of_the_glass": {"calculated": 6, "passed": 6}}, "definitions": "The barrier for holes is the channel's valence edge less the insulator's, and that for electrons is the insulator's conduction edge less the channel's. By our own rule, the glass's valence edge passes over one filled level for every 20 anions, which in oxides usually puts it 0.2 to 0.7 eV under the highest, and with nitrogen can put it further. Its conduction edge passes over up to as many empty levels that are spread over fewer than ten atoms.", "run_times": ["r²SCAN and HSE06 on the channel's crystal in our DFT code (8 atoms): 26 s on 16 vCPUs (Intel Xeon).", "melt and quench of the insulator on the channel with PET-MAD, 10 runs (245 atoms): 683 to 1,136 s each on 16 vCPUs (AMD EPYC, Intel Xeon).", "r²SCAN relaxation of the stack in our DFT code, 10 runs (245 atoms): 133 to 313 s each on 16 vCPUs (Intel Xeon).", "melt, quench and vibrations of the glass with PET-MAD, on its energy's gradient, 6 runs (127 atoms): 3,241 to 4,919 s each on 4 vCPUs (AMD EPYC, Intel Xeon).", "r²SCAN relaxation of the glass in our DFT code, 6 runs (127 atoms): 77 to 167 s each on 16 vCPUs (AMD EPYC).", "levels of the glass in our DFT code, once with HSE06 and twice with dielectric-dependent PBE0, 6 runs (127 atoms): 122 to 222 s each on 16 vCPUs (AMD EPYC, Intel Xeon)."]}